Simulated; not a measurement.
{"reaction": "[Fe(H₂O)₆]²⁺ + C₂H₇NO ⇌ [Fe(C₂H₇NO)(H₂O)₄]²⁺ + 2 H₂O", "what": "Binding of C₂H₇NO, to give Fe(II) with 1 × ethanolamine, at a net charge of +2", "ligand": {"name": "ethanolamine", "as_a_neutral_molecule": "C₂H₇NO", "SMILES_without_its_movable_protons,_and_with_its_donors_numbered": "[NH2:1]CC[O-:2]"}, "about": "An equilibrium in water at 25 °C and infinite dilution, of the sort that decides what wet etches, cleans and polishes dissolve and keep in solution. A complex here has one central atom, and is given in its lowest form found, with whatever number of bound waters that has. Ions and ligands are crossed to fill series, so many of these species would really precipitate, polymerise or react further, or form too slowly to be seen, and none of that is considered.", "series": ["Binding of C₂H₇NO, to give M(II) with 1 × ethanolamine, at a net charge of +2", "Binding of L, with a charge of 0, to give Fe(II) with 1 × L, at a net charge of +2", "Binding of C₂H₇NO, to give Fe(II) with n × ethanolamine, at a net charge of +2"], "method": {"solvent": "There are two models of the water, both inside a continuum. The fuller one gives each solute 12 explicit outer waters, beyond any that are bound to its centre. The other has no outer waters. The continuum has no hydrogen bonds, and hydrates small or highly charged ions too weakly, so without outer waters a reaction that neutralises charge is often too favourable by many powers of ten.", "structures": "The learned potential OrbMol-v2, with a cheap continuum and corrections from DFT, searched the number of bound waters, the donors, the protons' places, the shape and the conformation. The lowest forms were then relaxed in B3LYP-D4 by PySCF, in C-PCM water with SMD's radii, with def2-SVP on H to F, def2-TZVP on heavier atoms (less the main groups' f functions), and diffuse functions on N, chalcogens and halogens. They were ranked by their free energy in ωB97M-V, the main method, less 8 kJ/mol for each bound water, which is our estimate of its gain from outer waters. The lowest was given outer waters, as were any close second and any likely form with one or two more bound waters, which may last only among outer ones. The lowest of those was then taken, by that method and the potential's vibrations, or by DFT's own where those were in doubt. It's used in every method. The model with no outer waters uses the form from which that cluster was begun, which needn't be its own lowest. Except under its clusters, a species is described below as it is with no outer waters.", "outer_waters": "The learned potential searched about 250 arrangements of the outer waters on that form, and B3LYP-D4 relaxed the whole of the likeliest cluster in which the solute keeps its protons and ligands. Its vibrations are from one-sided differences of DFT's forces, less the potential's estimate of their anharmonic error. A solute X has the chemical potential of X(H₂O)₁₂, less that of (H₂O)₁₂ at a twelfth of the liquid's concentration. One minimum so stands for the liquid's many arrangements. Bound waters may come off as it relaxes, which leaves more than 12 outer ones, and those further ones are subtracted at water's own chemical potential. The solute's conformation isn't searched again among the waters, so it may keep an inner hydrogen bond that they would really open. A free ligand, or an ion with only water's ligands, usually has the mean of two or three independent searches. Any CCSD(T) value with outer waters is ωB97M-V's, plus what CCSD(T) changes in the reaction without them, in which each proton is for this counted as H₃O⁺ less H₂O. There is none if a species has another form among the waters.", "free_energies": "All methods share the terms for nuclear motion: a rigid rotor with B3LYP-D4's unscaled harmonic vibrations, from differences of its forces, with Grimme's free-rotor entropy for modes under about 100 cm⁻¹. Small imaginary wavenumbers, which waters' nearly free turns often give, count as real. The terms include the spin's multiplicity and the symmetry number, which for a complex and its clusters is that of its donors on the nearest ideal polyhedron, halved if it's chiral and its ligand isn't. A linear complex has the whole molecule's, if that is larger. Other forms, conformers and orbital degeneracy aren't counted. Solutes are at 1 mol/L, and water is the pure liquid.", "energies": "Final energies are single points by PySCF, in the def2-TZVPD basis with density fitting, in SMD's continuum of water at 25 °C, with SMD18's radii for Br and I and at least 2 Å for each metal. Elements past Kr have def2's scalar-relativistic core potentials, and there is no other relativity, no spin–orbit coupling and no counterpoise correction. The second continuum is C-PCM, with 1.2 times the van der Waals radii (1.32 Å for H, and at least 2.4 Å for metals) and no surface tensions. The values in a vacuum are on the same structures. There most ions with two or more negative charges don't bind their last electrons, which only the basis holds in. Open shells are unrestricted. Several fillings of the centre's open shell were tried where its levels lie close.", "water": "With outer waters, a water molecule's chemical potential is the step from (H₂O)₁₂ to (H₂O)₁₃, by the means of about 16 searches of each. Without them, it's that of one molecule in the continuum, at 55.34 mol/L.", "properties": "Charges, spins and Wiberg's bond orders are of ωB97M-V's orbitals in SMD, in intrinsic atomic orbitals that are built on the free atoms' Hartree–Fock orbitals. The frontier levels are that calculation's too, where the lowest empty one is often a diffuse state, and the dipole is about the centre of mass.", "tests": "Of 464 species that were searched again with twice the starts, 13 came out over 14 kJ/mol lower with outer waters, which is 2.5 powers of ten in a constant, and 13 as much higher. The largest fall was 25 kJ/mol. Of 925 searches of outer waters on ions that had several, 1 ended over 25 kJ/mol above their middle one, or the lower of two. Such a stray is left out, but wouldn't be noticed in a complex with a ligand, which nearly always has only one. In 189 reactions with no outer waters, ωB97M-V/def2-QZVPPD was 2.9 kJ/mol from the main method on average (4.2% of their free energies' mean size). In 189 reactions with no outer waters, ωB97M-V by Psi4 was 0.9 kJ/mol from the main method on average (1.3% of their free energies' mean size).", "runs": "The runs below include those on rival forms, whose warnings needn't apply to the forms that are used."}, "results": [{"model": "with 12 outer waters", "equation": "[Fe(H₂O)₆]²⁺ + C₂H₇NO ⇌ [Fe(C₂H₇NO)(H₂O)₄]²⁺ + 2 H₂O", "known_error": "Against 553 binding constants that were measured, or follow from measured constants, ωB97M-V's values with 12 outer waters were 2.5 powers of ten off on average (50% of their mean size), with a mean error of +1.8. The other methods' average misses were: PBE0-D3(BJ) 3.3, r²SCAN-D4 2.9, CCSD(T) 2.5 (on 131). Between like-charged cases that differ only in the ion or the ligand, the 2741 changes were off by 67% of their measured mean size, and 92% of the 1754 of a power of ten or more had the right sign. Within one oxidation state, the 2708 changes were off by 67% of their measured mean size, and 92% of the 1736 of a power of ten or more had the right sign. The check of ωB97M-V, whose marks were 2 powers of ten, 50% and 85%, was missed. For the 172 with a ligand that we class, like this one, as binding by two donors, the mean error was +2.3, with a standard deviation of 1.8. For the 78 with this case's charges, the mean error was +2.4, with a standard deviation of 1.8. For the 8 with this ion, the mean error was +4.6, with a standard deviation of 3.8. Too few have this ligand to give an error for those.", "scatter": "Independent searches of one solute's outer waters scatter by about 6 kJ/mol, which here is a standard deviation of about 1.3 in the value.", "log₁₀ K of binding": {"ωB97M-V": 5.5, "PBE0-D3(BJ)": 6.3, "r²SCAN-D4": 5.4}, "agreement": "The 3 methods agree in sign, and span 0.9, or 16% of ωB97M-V's value. They share the structures and the model of the water, whose errors aren't in that spread."}, {"model": "with no outer waters", "equation": "[Fe(H₂O)₆]²⁺ + C₂H₇NO ⇌ [Fe(C₂H₇NO)(H₂O)₄]²⁺ + 2 H₂O", "known_error": "Against 553 binding constants that were measured, or follow from measured constants, ωB97M-V's values with no outer waters were 9.3 powers of ten off on average (185% of their mean size), with a mean error of +9.3. The other methods' average misses were: PBE0-D3(BJ) 10.0, r²SCAN-D4 10.1, LC-ωPBE-D3(BJ) 10.4, CCSD(T) 9.1 (on 188). Between like-charged cases that differ only in the ion or the ligand, the 2741 changes were off by 121% of their measured mean size, and 93% of the 1754 of a power of ten or more had the right sign. Within one oxidation state, the 2708 changes were off by 120% of their measured mean size, and 93% of the 1736 of a power of ten or more had the right sign. The check of ωB97M-V, whose marks were 2 powers of ten, 50% and 85%, was missed. For the 172 with a ligand that we class, like this one, as binding by two donors, the mean error was +9.8, with a standard deviation of 4.6. For the 78 with this case's charges, the mean error was +4.3, with a standard deviation of 3.5. For the 8 with this ion, the mean error was +8.9, with a standard deviation of 8.7. Too few have this ligand to give an error for those.", "log₁₀ K of binding": {"ωB97M-V": 5.7, "PBE0-D3(BJ)": 6.2, "r²SCAN-D4": 5.7, "LC-ωPBE-D3(BJ)": 7.2}, "agreement": "The 4 methods agree in sign, and span 1.5, or 26% of ωB97M-V's value. They share the structures and the model of the water, whose errors aren't in that spread.", "in_another_continuum": {"ωB97M-V in C-PCM": 6.9}}], "free_energy's_parts_kJ_per_mol": {"ωB97M-V energy in a vacuum": -65.4, "ωB97M-V SMD solvation": 39.7, "B3LYP-D4 nuclear motion, with spin and symmetry": -6.5, "total with no outer waters": -32.3, "ωB97M-V change to the model with outer waters": 1.0, "total with 12 outer waters": -31.2}, "species": [{"species": "[Fe(H₂O)₆]²⁺", "spin": "quintet", "spins_tried": ["quintet"], "ωB97M-V_⟨S²⟩": 6.005, "coordination_number": 6, "shape": "octahedral", "bonds_to_the_centre": [{"donor": "H₂O", "B3LYP-D4_lengths_Å": [2.141, 2.148, 2.154, 2.154, 2.155, 2.157], "ωB97M-V_bond_orders": [0.17, 0.17, 0.16, 0.16, 0.16, 0.16]}], "ωB97M-V_charges_e": {"Fe": 1.45, "H₂O, on average": 0.09}, "ωB97M-V_spin_on_the_centre": 3.8, "most_positive_proton": {"on": "O", "ωB97M-V_charge_e": 0.437, "B3LYP-D4_bond_length_Å": 0.971}, "ωB97M-V_levels_eV": {"highest filled": -8.986, "lowest empty": 0.289}, "ωB97M-V_dipole_D": 6.34, "ωB97M-V_SMD_solvation_energy_kJ_per_mol": -913.9, "B3LYP-D4_zero_point_energy_kJ_per_mol": 380.4, "symmetry_number": 24, "searched": {"relaxations by the learned potential": 264, "constitutions ranked by DFT": 10, "forms that DFT began to relax": 6}, "other_forms": [{"form": "[Fe(H₂O)₅]²⁺", "spin": "quintet", "shape": "trigonal bipyramidal", "donors": {"H₂O": 5}, "free_energy_above_it_with_no_outer_waters_kJ_per_mol": {"ωB97M-V": 20.1, "PBE0-D3(BJ)": 16.0, "r²SCAN-D4": 21.0, "LC-ωPBE-D3(BJ)": 14.2}}], "its_clusters_with_outer_waters": [{"hydrogen_bonds_given_to_the_outer_waters": 12, "hydrogen_bonds_taken_from_them": 2, "ωB97M-V_charge_on_them_e": 0.67, "B3LYP-D4_bonds_to_the_centre_Å": {"H₂O": [2.131, 2.146, 2.166, 2.175, 2.197, 2.209]}, "ωB97M-V_chemical_potential_less_that_with_no_outer_waters_kJ_per_mol": -25.3}, {"hydrogen_bonds_given_to_the_outer_waters": 11, "hydrogen_bonds_taken_from_them": 3, "ωB97M-V_charge_on_them_e": 0.6, "B3LYP-D4_bonds_to_the_centre_Å": {"H₂O": [2.154, 2.155, 2.157, 2.172, 2.178, 2.193]}, "ωB97M-V_chemical_potential_less_that_with_no_outer_waters_kJ_per_mol": -16.6}, {"hydrogen_bonds_given_to_the_outer_waters": 12, "hydrogen_bonds_taken_from_them": 3, "ωB97M-V_charge_on_them_e": 0.61, "B3LYP-D4_bonds_to_the_centre_Å": {"H₂O": [2.089, 2.152, 2.157, 2.18, 2.237, 2.241]}, "ωB97M-V_chemical_potential_less_that_with_no_outer_waters_kJ_per_mol": -15.1}]}, {"species": "C₂H₇NO", "spin": "singlet", "the_ligands'_movable_protons_are_on": {"alcohol O": 1}, "most_positive_proton": {"on": "O", "ωB97M-V_charge_e": 0.397, "B3LYP-D4_bond_length_Å": 0.97}, "ωB97M-V_most_negative_donor's_charge_e": -0.72, "ωB97M-V_levels_eV": {"highest filled": -9.259, "lowest empty": 1.244}, "ωB97M-V_dipole_D": 1.69, "ωB97M-V_SMD_solvation_energy_kJ_per_mol": -39.8, "B3LYP-D4_zero_point_energy_kJ_per_mol": 255.5, "symmetry_number": 1, "searched": {"relaxations by the learned potential": 132, "constitutions ranked by DFT": 2, "forms that DFT began to relax": 4}, "its_clusters_with_outer_waters": [{"hydrogen_bonds_given_to_the_outer_waters": 1, "hydrogen_bonds_taken_from_them": 3, "ωB97M-V_charge_on_them_e": -0.17, "ωB97M-V_chemical_potential_less_that_with_no_outer_waters_kJ_per_mol": 5.1}, {"hydrogen_bonds_given_to_the_outer_waters": 2, "hydrogen_bonds_taken_from_them": 3, "ωB97M-V_charge_on_them_e": -0.16, "ωB97M-V_chemical_potential_less_that_with_no_outer_waters_kJ_per_mol": 7.3}, {"hydrogen_bonds_given_to_the_outer_waters": 1, "hydrogen_bonds_taken_from_them": 2, "ωB97M-V_charge_on_them_e": -0.12, "ωB97M-V_chemical_potential_less_that_with_no_outer_waters_kJ_per_mol": 11.8}]}, {"species": "[Fe(C₂H₇NO)(H₂O)₄]²⁺", "spin": "quintet", "spins_tried": ["quintet"], "ωB97M-V_⟨S²⟩": 6.006, "coordination_number": 6, "shape": "octahedral", "opposite_each_other": ["H₂O and H₂O", "H₂O and alcohol OH of C₂H₇NO", "H₂O and amine N of C₂H₇NO"], "bonds_to_the_centre": [{"donor": "amine N of C₂H₇NO", "B3LYP-D4_lengths_Å": [2.161], "ωB97M-V_bond_orders": [0.22]}, {"donor": "alcohol OH of C₂H₇NO", "B3LYP-D4_lengths_Å": [2.237], "ωB97M-V_bond_orders": [0.13]}, {"donor": "H₂O", "B3LYP-D4_lengths_Å": [2.141, 2.141, 2.169, 2.17], "ωB97M-V_bond_orders": [0.17, 0.17, 0.15, 0.15]}], "ωB97M-V_charges_e": {"Fe": 1.42, "C₂H₇NO": 0.21, "H₂O, on average": 0.09}, "ωB97M-V_spin_on_the_centre": 3.79, "the_ligands'_movable_protons_are_on": {"alcohol O, bound to the centre": 1}, "most_positive_proton": {"on": "O", "ωB97M-V_charge_e": 0.437, "B3LYP-D4_bond_length_Å": 0.971}, "ωB97M-V_levels_eV": {"highest filled": -8.815, "lowest empty": 0.426}, "ωB97M-V_dipole_D": 2.1, "ωB97M-V_SMD_solvation_energy_kJ_per_mol": -852.5, "B3LYP-D4_zero_point_energy_kJ_per_mol": 519.1, "symmetry_number": 1, "searched": {"relaxations by the learned potential": 528, "constitutions ranked by DFT": 56, "forms that DFT began to relax": 11}, "other_forms": [{"form": "[Fe(C₂H₇NO)(H₂O)₅]²⁺", "spin": "quintet", "shape": "octahedral", "donors": {"amine N of C₂H₇NO": 1, "H₂O": 5}, "the_ligands'_movable_protons_are_on": {"alcohol O": 1}, "free_energy_above_it_with_no_outer_waters_kJ_per_mol": {"ωB97M-V": 14.6, "PBE0-D3(BJ)": 13.0, "r²SCAN-D4": 11.5, "LC-ωPBE-D3(BJ)": 19.0}}, {"form": "[Fe(C₂H₇NO)(H₂O)₅]²⁺", "spin": "quintet", "shape": "octahedral", "donors": {"alcohol OH of C₂H₇NO": 1, "H₂O": 5}, "the_ligands'_movable_protons_are_on": {"alcohol O, bound to the centre": 1}, "free_energy_above_it_with_no_outer_waters_kJ_per_mol": {"ωB97M-V": 24.9, "PBE0-D3(BJ)": 20.6, "r²SCAN-D4": 17.2, "LC-ωPBE-D3(BJ)": 28.4}}], "B3LYP-D4_harmonic_wavenumbers_cm⁻¹": "62 68 72 80 96 98 113 127 129 138 148 156 161 206 234 246 280 290 304 312 331 339 345 373 387 423 500 507 530 540 554 602 870 889 996 1017 1067 1089 1167 1226 1286 1321 1390 1440 1457 1472 1577 1579 1579 1580 1581 3046 3059 3109 3120 3473 3543 3750 3753 3755 3756 3776 3825 3828 3832 3833", "B3LYP-D4_atoms_Å": "Fe 0.000 0.000 0.000; N 0.856 -1.653 1.098; C 2.217 -1.921 0.581; C 2.205 -1.898 -0.935; O 1.681 -0.618 -1.341; H 0.895 -1.466 2.102; H 0.269 -2.485 0.989; H 2.605 -2.892 0.927; H 2.885 -1.133 0.959; H 1.561 -2.700 -1.332; H 3.224 -2.030 -1.329; O 1.317 1.452 0.931; O -1.386 -1.288 -1.060; O -0.489 1.544 -1.400; O -1.550 0.475 1.399; H -2.258 -0.174 1.545; H -0.776 1.265 -2.285; H 0.985 1.951 1.694; H -1.047 -1.778 -1.826; H -1.299 0.795 2.280; H -2.240 -0.921 -1.340; H 1.476 -0.631 -2.289; H 0.176 2.238 -1.544; H 2.205 1.148 1.180", "forms_compared_with_outer_waters": {"about": "Each is from its own search, and as DFT left it. Their free energies are by ωB97M-V and the learned potential's vibrations, and are unsure by about 10 kJ/mol. ", "forms": [{"form": "[Fe(C₂H₇NO)(H₂O)₄]²⁺", "spin": "quintet", "shape": "octahedral", "donors": {"amine N of C₂H₇NO": 1, "alcohol OH of C₂H₇NO": 1, "H₂O": 4}, "the_ligands'_movable_protons_are_on": {"alcohol O, bound to the centre": 1}, "free_energy_kJ_per_mol": 0}, {"form": "[Fe(C₂H₇NO)(H₂O)₅]²⁺", "spin": "quintet", "shape": "octahedral", "donors": {"amine N of C₂H₇NO": 1, "H₂O": 5}, "the_ligands'_movable_protons_are_on": {"alcohol O": 1}, "free_energy_kJ_per_mol": 12}]}, "its_clusters_with_outer_waters": [{"hydrogen_bonds_given_to_the_outer_waters": 9, "hydrogen_bonds_taken_from_them": 2, "ωB97M-V_charge_on_them_e": 0.52, "B3LYP-D4_bonds_to_the_centre_Å": {"amine N of C₂H₇NO": [2.176], "alcohol OH of C₂H₇NO": [2.309], "H₂O": [2.123, 2.155, 2.172, 2.178]}, "ωB97M-V_chemical_potential_less_that_with_no_outer_waters_kJ_per_mol": -28.0}], "the_first_cluster's_B3LYP-D4_atoms_Å": "Fe 0.000 0.000 0.000; N 1.104 -1.557 1.045; C 2.472 -1.681 0.500; C 2.429 -1.637 -1.015; O 1.786 -0.414 -1.403; H 1.142 -1.369 2.049; H 0.604 -2.444 0.942; H 2.964 -2.612 0.825; H 3.066 -0.834 0.876; H 1.857 -2.492 -1.413; H 3.450 -1.676 -1.425; O 1.219 1.492 1.016; O -1.225 -1.531 -0.934; O -0.729 1.444 -1.374; O -1.441 0.338 1.566; H -2.406 0.354 1.330; H -1.278 1.102 -2.127; H 0.702 2.204 1.451; H -0.970 -1.718 -1.871; H -1.272 1.206 1.993; H -2.186 -1.334 -0.988; H 1.672 -0.402 -2.391; H -0.042 2.048 -1.778; H 1.929 1.897 0.476; O -0.745 2.961 2.215; H -1.261 3.349 1.467; H -0.811 3.579 2.957; O 1.561 -0.407 -4.070; H 1.318 0.493 -4.424; H 2.355 -0.688 -4.549; O 3.065 1.959 -0.965; H 4.034 1.963 -0.991; H 2.777 1.036 -1.168; O 1.059 3.148 -2.385; H 0.744 4.005 -2.005; H 1.886 2.897 -1.914; O 0.852 2.062 -4.871; H 0.895 2.549 -4.011; H -0.081 2.087 -5.130; O -1.348 -4.037 -5.065; H -0.800 -4.806 -4.841; H -1.241 -3.934 -6.024; O -0.730 -1.786 -3.602; H -0.910 -2.587 -4.148; H 0.144 -1.426 -3.878; O -1.947 3.603 -0.138; H -2.909 3.648 -0.242; H -1.659 2.772 -0.587; O -0.077 5.341 -1.206; H -0.468 5.978 -1.823; H -0.840 4.836 -0.837; O -4.046 0.528 0.891; H -4.649 0.027 1.462; H -4.083 0.075 0.014; O -2.251 0.418 -3.370; H -2.435 0.904 -4.187; H -1.740 -0.395 -3.625; O -3.847 -0.735 -1.503; H -4.503 -1.349 -1.863; H -3.455 -0.260 -2.276"}], "run_times": ["a search by a learned potential (OrbMol-v2, with a cheap continuum), with single points by B3LYP-D4 in C-PCM water in PySCF, 4 runs (3 to 30 atoms): 18 to 573 s each on 8 vCPUs (AMD EPYC).", "relaxation of the likeliest forms by B3LYP-D4 in C-PCM water, in PySCF, 2 runs (19 to 22 atoms): 346 to 1,075 s each on 8 vCPUs (AMD EPYC).", "a search by a learned potential (OrbMol-v2, with a cheap continuum), with single points and forces by B3LYP-D4 in C-PCM water in PySCF, 3 runs (22 to 30 atoms): 222 to 1,406 s each on 8 vCPUs (AMD EPYC).", "relaxation of the likeliest forms by B3LYP-D4 in C-PCM water, in PySCF, 2 runs (3 to 11 atoms): 17 to 141 s each on 4 vCPUs (AMD EPYC, Intel Xeon).", "vibrations by B3LYP-D4 in C-PCM water, in PySCF, 2 runs (3 to 11 atoms): 5 to 93 s each on 4 vCPUs (AMD EPYC).", "def2-TZVPD single points in PySCF, in four functionals in SMD water, and in ωB97M-V also in C-PCM and a vacuum, 14 runs (3 to 27 atoms): 11 to 1,180 s each on 4 vCPUs (AMD EPYC, Intel Xeon).", "vibrations by B3LYP-D4 in C-PCM water, in PySCF, 6 runs (16 to 27 atoms): 232 to 992 s each on 16 vCPUs (AMD EPYC, Intel Xeon).", "a search of outer waters by a learned potential (OrbMol-v2, with a cheap continuum), 8 runs (47 to 63 atoms): 600 to 1,388 s each on 32 vCPUs (AMD EPYC, Intel Xeon).", "relaxation with outer waters by B3LYP-D4 in C-PCM water, in PySCF, 6 runs (47 to 55 atoms): 538 to 2,263 s each on 16 vCPUs (AMD EPYC, Intel Xeon).", "vibrations with outer waters by B3LYP-D4 in C-PCM water, in PySCF, 16 runs (47 to 60 atoms): 1,372 to 2,317 s each on 32 vCPUs (AMD EPYC, Intel Xeon).", "def2-TZVPD single points in PySCF, in three functionals in SMD water, 6 runs (47 to 55 atoms): 525 to 1,349 s each on 16 vCPUs (AMD EPYC, Intel Xeon).", "relaxation of the likeliest forms by B3LYP-D4 in C-PCM water, in PySCF, 2 runs (27 atoms): 903 to 1,863 s each on 16 vCPUs (AMD EPYC).", "relaxation with outer waters by B3LYP-D4 in C-PCM water, in PySCF, 2 runs (60 to 63 atoms): 1,433 to 1,937 s each on 32 vCPUs (AMD EPYC).", "def2-TZVPD single points in PySCF, in three functionals in SMD water, 2 runs (60 to 63 atoms): 958 to 1,276 s each on 32 vCPUs (AMD EPYC)."]}